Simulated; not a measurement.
{"formula": "C24H18Cu2I2N4O3", "space_group": "C2", "property": "electric field gradients and quadrupole couplings", "method": {"name": "r²SCAN+rVV10", "program": "dft", "known_error": "In our tests on 74 crystals, 83 quadrupole couplings of various elements lay typically 10% from the measured ones, and within 25% four times in five, though small ones can be far off."}, "notes": ["The gradients are for atoms at rest. Vzz is the tensor's principal value of largest size. A coupling is the size of eQVzz/h, for the isotope's tabulated quadrupole moment Q (Stone, IAEA, INDC(NDS)-0833, 2021). A site's number counts its element's sites in the structure's order.", "Spin–orbit coupling is left out, which can move the gradients at and beside I. In our tests it moved some heavy elements' by next to nothing, and Bi's in Bi₂Se₃ by over half.", "Our tests had no ²H, and no ¹⁴N in a molecule. Where water or a CH₃, NH₃ or NH₄ group turns, a measured coupling is an average, and can be far smaller.", "The remaining notes are on the crystal's structure and ground state.", "r²SCAN binds monovalent Cu in halides too weakly against divalent Cu and the metal, by 0.3 to 0.5 eV for each Cu atom in our tests against measurement. So it makes the real CuCl, CuBr and CuI unstable, and halides with less Cu too stable.", "r²SCAN+rVV10 puts Cu's and Ag's filled d levels too high, so such a compound's gap is typically 0.6 to 1.1 eV too narrow, and can close."], "caution": "Some of these results are doubtful; see the notes after them.", "structure": {"cell": {"a": 31.136, "b": 4.059, "c": 8.848, "beta": 98.56}, "sites": [["N", "4c", 0.1059, 0, 0.6187], ["N", "4c", 0.1987, 0.5631, 0.237], ["H", "4c", 0.0077, 0.6583, 0.2894], ["H", "4c", 0.0391, 0.4168, 0.5349], ["H", "4c", 0.0604, 0.1053, 0.0832], ["H", "4c", 0.0897, 0.5744, 0.2151], ["H", "4c", 0.1089, 0.8744, 0.9093], ["H", "4c", 0.1327, 0.8896, 0.6755], ["H", "4c", 0.1492, 0.3613, 0.0828], ["H", "4c", 0.1878, 1.0008, 0.5515], ["H", "4c", 0.2428, 0.7831, 0.4039], ["Cu", "4c", 0.2442, 0.4677, 0.1034], ["C", "4c", 0.0174, 0.4808, 0.7519], ["C", "4c", 0.0237, 0.394, 0.9051], ["C", "4c", 0.044, 0.3507, 0.6544], ["C", "4c", 0.0565, 0.176, 0.9636], ["C", "4c", 0.0774, 0.1353, 0.7117], ["C", "4c", 0.0835, 0.0491, 0.8665], ["C", "4c", 0.0976, 0.9514, 0.465], ["C", "4c", 0.1234, 0.621, 0.2609], ["C", "4c", 0.1338, 0.8024, 0.3951], ["C", "4c", 0.1564, 0.5032, 0.1873], ["C", "4c", 0.1776, 0.8554, 0.4497], ["C", "4c", 0.2086, 0.7339, 0.3674], ["O", "2a", 0, 0.5618, 0], ["O", "4c", 0.0636, 0.0256, 0.3835], ["I", "4c", 0.2013, 0.484, 0.8271]], "relaxed_in": "r²SCAN+rVV10", "starting_structure": "a measured one from the Crystallography Open Database"}, "values": {"sites": {"N1": {"Vzz_1e21_V_per_m2": -7.15, "asymmetry": 0.16, "isotope": "14N", "quadrupole_coupling_size_MHz": 3.53, "highest_NQR_line_MHz": 2.79}, "N2": {"Vzz_1e21_V_per_m2": -6.78, "asymmetry": 0.25, "isotope": "14N", "quadrupole_coupling_size_MHz": 3.35, "highest_NQR_line_MHz": 2.72}, "H1": {"Vzz_1e21_V_per_m2": 2.76, "asymmetry": 0.07, "isotope": "2H", "quadrupole_coupling_size_MHz": 0.191, "highest_NQR_line_MHz": 0.146}, "H2": {"Vzz_1e21_V_per_m2": 2.9, "asymmetry": 0.07, "isotope": "2H", "quadrupole_coupling_size_MHz": 0.201, "highest_NQR_line_MHz": 0.154}, "H3": {"Vzz_1e21_V_per_m2": 2.78, "asymmetry": 0.07, "isotope": "2H", "quadrupole_coupling_size_MHz": 0.192, "highest_NQR_line_MHz": 0.148}, "H4": {"Vzz_1e21_V_per_m2": 2.83, "asymmetry": 0.05, "isotope": "2H", "quadrupole_coupling_size_MHz": 0.196, "highest_NQR_line_MHz": 0.149}, "H5": {"Vzz_1e21_V_per_m2": 2.84, "asymmetry": 0.09, "isotope": "2H", "quadrupole_coupling_size_MHz": 0.197, "highest_NQR_line_MHz": 0.152}, "H6": {"Vzz_1e21_V_per_m2": 3.49, "asymmetry": 0.2, "isotope": "2H", "quadrupole_coupling_size_MHz": 0.241, "highest_NQR_line_MHz": 0.193}, "H7": {"Vzz_1e21_V_per_m2": 2.77, "asymmetry": 0.07, "isotope": "2H", "quadrupole_coupling_size_MHz": 0.191, "highest_NQR_line_MHz": 0.147}, "H8": {"Vzz_1e21_V_per_m2": 2.8, "asymmetry": 0.08, "isotope": "2H", "quadrupole_coupling_size_MHz": 0.194, "highest_NQR_line_MHz": 0.149}, "H9": {"Vzz_1e21_V_per_m2": 2.8, "asymmetry": 0.08, "isotope": "2H", "quadrupole_coupling_size_MHz": 0.194, "highest_NQR_line_MHz": 0.149}, "Cu": {"Vzz_1e21_V_per_m2": -5.51, "asymmetry": 0.38, "Vzz_axis": "towards a neighbouring N", "isotope": "63Cu", "quadrupole_coupling_size_MHz": 29.3, "highest_NQR_line_MHz": 15.0}, "C1": {"Vzz_1e21_V_per_m2": 2.74, "asymmetry": 0.11}, "C2": {"Vzz_1e21_V_per_m2": -3.57, "asymmetry": 0.54}, "C3": {"Vzz_1e21_V_per_m2": 2.62, "asymmetry": 0.32}, "C4": {"Vzz_1e21_V_per_m2": 2.39, "asymmetry": 0.07}, "C5": {"Vzz_1e21_V_per_m2": -2.88, "asymmetry": 0.3}, "C6": {"Vzz_1e21_V_per_m2": 2.11, "asymmetry": 0.31}, "C7": {"Vzz_1e21_V_per_m2": 2.84, "asymmetry": 0.6}, "C8": {"Vzz_1e21_V_per_m2": 3.31, "asymmetry": 0.12}, "C9": {"Vzz_1e21_V_per_m2": 3.23, "asymmetry": 0.3}, "C10": {"Vzz_1e21_V_per_m2": 2.94, "asymmetry": 0.92}, "C11": {"Vzz_1e21_V_per_m2": 2.93, "asymmetry": 0.04}, "C12": {"Vzz_1e21_V_per_m2": 2.77, "asymmetry": 0.84}, "O1": {"Vzz_1e21_V_per_m2": 18.2, "asymmetry": 0.9, "isotope": "17O", "quadrupole_coupling_size_MHz": 11.3, "highest_NQR_line_MHz": 3.03}, "O2": {"Vzz_1e21_V_per_m2": -15.4, "asymmetry": 0.15, "isotope": "17O", "quadrupole_coupling_size_MHz": 9.54, "highest_NQR_line_MHz": 2.85}, "I": {"Vzz_1e21_V_per_m2": -26.3, "asymmetry": 0.7, "isotope": "127I", "quadrupole_coupling_size_MHz": 437, "highest_NQR_line_MHz": 122}}}, "ground_state": {"method": "r²SCAN+rVV10", "program": "dft", "energy_above_hull_meV_per_atom": 227, "magnetic_order": "none"}, "notes_on_the_results": {"notes": ["By Löwdin's projections, Cu's d orbitals hold 9.85 electrons, and dxy + dx²−y² − (dxz + dyz)/2 − dz² is +0.02, with z along the axis of Vzz. These counts move charge from anions to cations, so they compare only between sites with like neighbours, and to about 0.03 electron. A positive imbalance makes Vzz more positive, but uneven p orbitals, which aren't counted, often outweigh it.", "Where the asymmetry is near 1, Vzz's sign and axis say little.", "The remaining notes are on the crystal's structure and ground state.", "Its volume ends 5% smaller than in the measured structure from which it began. The calculation leaves out thermal and zero-point expansion."]}, "run_times": {"this_property": ["r²SCAN+rVV10 single point with electric field gradients (53 atoms, 80 k-points): 45 s on 16 vCPUs (AMD EPYC).", "r²SCAN+rVV10 single point (53 atoms, 80 k-points): 62 s on 16 vCPUs (AMD EPYC).", "Together these used 29 vCPU-minutes."]}}